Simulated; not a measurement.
{"formula": "Mn3Be2Si4", "space_group": "C2/c", "property": "relaxed structure and formation energy", "method": {"name": "r²SCAN", "program": "dft", "known_error": "On magnetic metals in our tests, it missed measured formation enthalpies by 0.08 eV per atom and volumes by 2% on average. Its competing phases and elements may have used any of our builds. Put on one zero, their energies agreed within 0.13 meV per atom in nine of ten, but about one magnetic run in fifty ended in another state."}, "notes": ["A learned potential took the relaxation's first steps, and DFT finished it. No distortion of lower symmetry was looked for, except any that an order of spins or orbitals brings, so the crystal may be unstable against one.", "The hull is built from a list of measured and predicted phases of these elements, in the same method. Most of those were relaxed by a learned potential and then loosely by DFT, which in a few left the potential's cell as it was.", "In our tests the cohesive energies of 22 transition metals missed by 0.4 eV per atom on average, and a compound carries its elements' errors in proportion.", "The states at the Fermi level are averaged over about 0.1 eV.", "A label such as Mn1 counts that element's sites, in the structure's order.", "The formation energy is relative to antiferromagnetic δ-Mn (lower in r²SCAN than its usual form), hcp Be and diamond Si.", "Our list of phases has no other structure of this formula, so none was compared.", "r²SCAN can give a metal moments that are too large, or that the real one lacks, and can choose the wrong order."], "caution": "Some of these results are doubtful; see the notes after them.", "structure": {"cell": {"a": 11.334, "b": 7.925, "c": 4.263, "beta": 101.16}, "sites": [["Mn", "4e", 0, 0.1233, 0.25], ["Mn", "8f", 0.1644, 0.3761, 0.0834], ["Be", "8f", 0.1044, 0.1251, 0.8073], ["Si", "8f", 0.0586, 0.3672, 0.5354], ["Si", "8f", 0.2132, 0.1189, 0.3535]], "relaxed_in": "r²SCAN", "before_relaxation": {"source": "a calculated one from the Alexandria database", "space_group": "C2/c", "cell": {"a": 11.425, "b": 7.954, "c": 4.3, "beta": 101.29}, "sites": [["Mn", "4e", 0, 0.1253, 0.25], ["Mn", "8f", 0.1648, 0.3764, 0.0826], ["Be", "8f", 0.1026, 0.1237, 0.8086], ["Si", "8f", 0.059, 0.3668, 0.5371], ["Si", "8f", 0.2119, 0.1187, 0.3541]]}}, "values": {"formation_energy_eV_per_atom": -0.231, "energy_above_hull_meV_per_atom": 47, "cohesive_energy_eV_per_atom": 4.23, "band_gap_eV": 0.0, "states_at_fermi_level_per_eV_per_atom": 0.15, "unenhanced_sommerfeld_coefficient_mJ_per_K2_per_mol_of_atoms": 0.35, "density_g_per_cm3": 5.22, "volume_Å3_per_atom": 10.44, "magnetic_order": "ferrimagnetic", "kind_of_order_is_decided_in_this_method": false, "net_moment_μB_per_formula_unit": 1.0, "dimensions_of_bonding": 3, "is_polar": false, "nearest_neighbours_Å": {"Be–Si": 2.25, "Mn–Be": 2.29}, "neighbours": {"Mn1": "6 Be (2 at 2.29, 2 at 2.41 and 2 at 2.44 Å), 4 Si (2 at 2.31 and 2 at 2.37 Å) and 4 Mn (2 at 2.89 and 2 at 2.92 Å)", "Mn2": "2 Be at 2.34 and 2.57 Å, 8 Si at 2.35 to 2.53 Å and 4 Mn (2 at 2.90, 1 at 2.92 and 1 at 2.97 Å)", "Be": "4 Si at 2.25 to 2.49 Å, 5 Mn at 2.29 to 2.57 Å and 1 Be at 2.32 Å [1 more Si at 2.83 Å]", "Si1": "1 Be at 2.25 Å, 5 Mn at 2.31 to 2.48 Å and 4 Si (1 at 2.46, 1 at 2.48 and 2 at 2.54 Å)", "Si2": "3 Be (1 at 2.28, 1 at 2.42 and 1 at 2.49 Å), 5 Mn at 2.35 to 2.53 Å and 2 Si at 2.48 and 2.54 Å"}, "lowest_mixture_of_other_formulas": [{"formula": "Mn2BeSi3", "space_group": "I4_1md", "share_of_atoms": 0.75, "formation_energy_eV_per_atom": -0.279, "structure_is_from": "our own calculations"}, {"formula": "MnBe2Si", "space_group": "I-4m2", "share_of_atoms": 0.194, "formation_energy_eV_per_atom": -0.247, "structure_is_from": "Alexandria"}, {"formula": "Mn5Si3", "space_group": "P6_3/mcm", "share_of_atoms": 0.056, "formation_energy_eV_per_atom": -0.378, "structure_is_from": "the Materials Project"}], "energy_above_that_mixture_meV_per_atom": 47}, "notes_on_the_results": {"notes": ["The relaxed crystal is itself among the listed phases, one from Alexandria.", "The magnetic order is undecided, since the lowest states are too close to rank with confidence.", "It has no gap, as the valence and conduction bands overlap, by at least 0.22 eV."]}, "run_times": {"relaxation_and_ground_state": ["The learned potential PET-OMat, first guess at the structure, which DFT may not use (18 atoms): 8 s on 4 vCPUs (AMD EPYC).", "r²SCAN single point (18 atoms, 45 k-points, spin-polarised): 10 s on 4 vCPUs (AMD EPYC).", "r²SCAN single point, 35 runs: from 4 s (18 atoms, 192 k-points, light settings) to 3.3 min (18 atoms, 168 k-points, spin-polarised, light settings) on 16 vCPUs, summing to 22 min.", "r²SCAN relaxation, 7 runs (spin-polarised): from 25 s (18 atoms, 200 k-points, 6 steps) to 3.0 min (36 atoms, 288 k-points, 5 steps) on 16 vCPUs, summing to 11 min.", "r²SCAN single point, 5 runs (18 atoms, spin-polarised, light settings): from 48 s to 2.4 min (both of those: 192 k-points) on 16 vCPUs, summing to 8.8 min.", "r²SCAN single point with band energies, 4 runs (18 atoms, 576 k-points, spin-polarised): from 34 s (bands at 21 k-points) to 1.7 min (bands at 335 k-points) on 16 vCPUs, summing to 4.0 min.", "Together these used 12 vCPU-hours."]}}